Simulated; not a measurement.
{"property": "binding energies and charge levels of a defect pair", "host": "bulk 2H-WS₂", "formula": "WS2", "space_group": "P6_3/mmc", "defect": "Ta on a site of W next to a vacancy of W", "symbol": "Ta_W–v_W", "method": "The defects' values and the gaps are calculated by DFT, and not measured. The main ones are the hybrid HSE06's, with r²SCAN's beside them where those were obtained. The program is the DFT code, a plane-wave PAW code, at 420 eV, with one mean-value k-point in each supercell. In every functional the cell is held at the measured lattice, and the host's sites and the distances between them are r²SCAN's. At each charge r²SCAN relaxed many starts in the small cell (sites, bonds made or broken, spins and random moves), and the best of those in the main cell. HSE06 then relaxed the best few at the charges that might be stable, with further starts where a carrier might settle on one atom. Charged cells have Kumagai and Oba's correction (Phys. Rev. B 89, 195205), by our own code, with the static permittivity. Band edges are the perfect crystal's in the same functional, a hybrid's from a coarse mesh plus r²SCAN's change to a fine one, and they aren't shifted to the measured gap. As a check of the size, r²SCAN's lowest structures were relaxed again in the large cell. There is no spin–orbit coupling, dispersion term or vibrational energy. Each run's spin is collinear and fixed. Open shells with no net spin were tried only on dangling bonds in a covalent crystal, or where some moments had turned over by themselves. Holes on separate anions were mostly tried only with parallel spins, so their net spin is undecided.", "known_error": "Against 60 measured levels of pairs, most of them in Si and none a deep one in an oxide, this method's HSE06 missed by 0.09 eV on average and by at most 0.42, so close levels or spins may be in the wrong order, and 14 of the 60 came out metastable or at or beyond a band's edge. Against 18 measured binding energies HSE06 missed by 0.21 eV on average and by at most 0.74, nearly always binding too strongly. Other functionals' values weren't checked against measurements. Levels in wide-gap oxides and nitrides are probably less sure, since they move with the share of exact exchange. The large cell moved about 95% of r²SCAN's levels and bindings by 0.09 eV or less, though it tends to move a layered host's further. Searching 61 defects again, with three times the random moves, found a lower state in HSE06 for 5 of them, by 0.2 to 0.5 eV, and at 7 of 183 stable charges.", "definitions": "The two parts are nearest neighbours of their kinds of site, and an interstitial lies beside its partner or on an atom beside it. A binding energy is the separate parts' energy less the pair's, so it's positive where they attract. At a fixed charge the parts share it in the cheapest way that their counted states allow, which may leave a hole (h⁺) or an electron (e⁻) to the crystal. At a given Fermi level each has its own stable charge, and electrons come and go at that level. A neutral defect is the lowest of its neutral state and its charged ones with their carriers given to the crystal, at the band's edge or self-trapped. Each charge has the lowest sites, shape and spin that were found for it, so a level may join states on unlike sites. Levels are thermodynamic. Stable charges, structures and unlabelled values are HSE06's. A level at or just beyond an edge is of a localised state, and may lie inside the real gap, above all where HSE06's is too narrow. Another functional's values are for the same charges, from its own valence band, and may lie outside its own gap. They're left out where no such state was obtained in it, or its lowest isn't counted. A state isn't counted if a carrier has over 30% of its weight spread on the far half of the atoms, so shallow, hydrogen-like levels are missing, and such a donor or acceptor shows as charged across the gap. Nor is one in which the host breaks down at an extreme charge, by joining its anions with more holes than the parts bring or by further atoms leaving their sites, though most that have a milder charge's shape do count, as do most pairs with v_O at +2. Such states weren't searched in full. A state's energy is its cell's less the perfect cell's, with its electrons exchanged at the valence band's top and no reservoir for its atoms. Its nearest atoms are in Å from its middle. An atom's moment is the spin in its share of the cell, which can be a neighbour's dangling bond's. A small v is a vacancy.", "notes_with_values_in_HSE06_unless_they_name_another_method": ["Some of these results are doubtful; see the notes after them."], "band_gap_eV": {"HSE06": 1.51, "r2SCAN": 1.09}, "binding_energies": {"at_fixed_charge": [{"reaction": "Ta_W(-1) + v_W(0) → Ta_W–v_W(-1)", "binding_eV": {"HSE06": 0.3, "r2SCAN": 0.27, "r2SCAN_in_the_large_cell": 0.25}}, {"reaction": "Ta_W(-1) + v_W(-1) → Ta_W–v_W(-2)", "binding_eV": {"HSE06": -0.14, "r2SCAN": -0.15, "r2SCAN_in_the_large_cell": -0.11}}, {"reaction": "Ta_W(-1) + v_W(-2) → Ta_W–v_W(-3)", "binding_eV": {"HSE06": -0.62, "r2SCAN": -0.58, "r2SCAN_in_the_large_cell": -0.47}}], "by_fermi_level_in_HSE06": [{"fermi_level": "the valence band's top", "reaction": "Ta_W(-1) + v_W(0) → Ta_W–v_W(-1)", "binding_eV": {"HSE06": 0.3}}, {"fermi_level": "mid-gap", "reaction": "Ta_W(-1) + v_W(-1) → Ta_W–v_W(-2)", "binding_eV": {"HSE06": -0.14}}, {"fermi_level": "the conduction band's bottom", "reaction": "Ta_W(-1) + v_W(-3) → Ta_W–v_W(-3) + e⁻", "binding_eV": {"HSE06": -0.69}}], "between_neutral_defects_in_HSE06": {"binding_eV": {"HSE06": 0.3}, "with_their_carriers_in_the_crystal": ["Ta_W–v_W(-1)", "Ta_W(-1)"]}}, "stable_charges_in_HSE06": [-1, -2, -3], "charge_transition_levels": [{"transition": "(-1/-2)", "above_valence_band_eV": {"HSE06": 0.69, "r2SCAN": 0.52, "r2SCAN_in_the_large_cell": 0.47}, "below_conduction_band_in_HSE06_eV": 0.81}, {"transition": "(-2/-3)", "above_valence_band_eV": {"HSE06": 1.29, "r2SCAN": 1.05, "r2SCAN_in_the_large_cell": 0.94}, "below_conduction_band_in_HSE06_eV": 0.22}], "parts_alone": {"Ta_W": {"stable_charges_in_HSE06": [-1], "charge_transition_levels": []}, "v_W": {"stable_charges_in_HSE06": [0, -1, -2, -3], "charge_transition_levels": [{"transition": "(0/-1)", "above_valence_band_eV": {"HSE06": 0.25, "r2SCAN": 0.1, "r2SCAN_in_the_large_cell": 0.11}, "below_conduction_band_in_HSE06_eV": 1.26}, {"transition": "(-1/-2)", "above_valence_band_eV": {"HSE06": 0.81, "r2SCAN": 0.62, "r2SCAN_in_the_large_cell": 0.57}, "below_conduction_band_in_HSE06_eV": 0.7}, {"transition": "(-2/-3)", "above_valence_band_eV": {"HSE06": 1.44, "r2SCAN": 1.19, "r2SCAN_in_the_large_cell": 1.1}, "below_conduction_band_in_HSE06_eV": 0.07}]}}, "states": [{"method": "HSE06", "charge": 0, "stable_for_fermi_levels_eV": null, "net_spin_μB": 1, "structure": "One Ta lies on a 6-fold site of W, with 6 S at 2.38 to 2.43 Å and 1 W at 3.03 Å. A 6-fold site of W is empty, 3.29 Å from the Ta. Of the host's other atoms, these have drawn together: S–S from 3.13 to 2.10 Å. Its largest moments, in μB, are 0.36 on W and 0.30 on W.", "energy_eV": {"HSE06": 10845.328}, "of_which_Kumagai_Oba_correction_eV": 0}, {"method": "HSE06", "charge": -1, "stable_for_fermi_levels_eV": [0.0, 0.69], "net_spin_μB": 0, "structure": "One Ta lies on a 6-fold site of W, with 6 S at 2.39 to 2.46 Å and 1 W at 3.05 Å. A 6-fold site of W is empty, 3.15 Å from the Ta.", "energy_eV": {"HSE06": 10845.167}, "of_which_Kumagai_Oba_correction_eV": 0.381, "nearest_atoms": ["Ta 0.82 1.34 0.00", "S 0.85 -0.44 -1.59", "S 0.84 -0.45 1.58", "S -0.81 -3.22 -1.53", "S -2.43 -0.38 1.54", "S 2.40 2.33 -1.56", "S 2.39 2.33 1.56", "S -2.44 -0.38 -1.55", "S -0.82 -3.24 1.57", "S -0.86 2.27 -1.54", "S -0.86 2.27 1.54", "W 2.37 -1.28 0.01", "W 3.96 1.41 0.00", "W -3.97 -1.27 0.01", "W -2.33 -4.12 0.01", "W 0.71 -4.12 0.01", "W 2.36 4.15 0.00", "W -2.48 1.40 0.00", "W -0.82 4.11 0.00"], "next_state_found": {"method": "HSE06", "higher_by_eV": {"HSE06": 0.16}, "net_spin_μB": 2, "structure": "One Ta lies on a 6-fold site of W, with 6 S at 2.41 to 2.45 Å. A 6-fold site of W is empty, 3.13 Å from the Ta. Its largest moments, in μB, are 0.47 on S, 0.46 on S, 0.35 on W, 0.22 on W and 0.10 on S."}}, {"method": "HSE06", "charge": -2, "stable_for_fermi_levels_eV": [0.69, 1.29], "net_spin_μB": 1, "structure": "One Ta lies on a 6-fold site of W, with 6 S at 2.39 to 2.45 Å and 1 W at 3.05 Å. A 6-fold site of W is empty, 3.15 Å from the Ta. Its largest moments, in μB, are 0.26 on W, 0.25 on W, 0.13 on W and 0.12 on W.", "energy_eV": {"HSE06": 10845.861}, "of_which_Kumagai_Oba_correction_eV": 1.051, "nearest_atoms": ["Ta -1.57 0.04 0.00", "S -0.06 0.97 1.59", "S -0.06 0.98 -1.60", "S 1.55 -1.89 -1.53", "S 1.55 -1.90 1.54", "S -3.21 0.90 1.57", "S -3.21 0.90 -1.57", "S 3.21 0.91 -1.54", "S 3.21 0.91 1.54", "S -1.52 -1.87 -1.54", "S -1.52 -1.87 1.54", "W -0.08 2.69 0.00", "W -3.19 2.72 0.00", "W 3.12 -2.78 0.00", "W 4.75 0.00 0.00", "W 3.25 2.67 0.00", "W -4.76 -0.04 0.00", "W 0.06 -2.84 0.00", "W -3.13 -2.77 0.00"], "next_state_found": {"method": "HSE06", "higher_by_eV": {"HSE06": 0.29}, "net_spin_μB": 3, "structure": "One Ta lies on a 6-fold site of W, with 6 S at 2.41 to 2.45 Å. A 6-fold site of W is empty, 3.11 Å from the Ta. Its largest moments, in μB, are 0.42 on S, 0.41 on S, 0.34 on W, 0.33 on W, 0.32 on W and 0.25 on S."}}, {"method": "HSE06", "charge": -3, "stable_for_fermi_levels_eV": [1.29, 1.51], "net_spin_μB": 0, "structure": "One Ta lies on a 6-fold site of W, with 6 S at 2.39 to 2.45 Å and 1 W at 3.06 Å. A 6-fold site of W is empty, 3.16 Å from the Ta.", "energy_eV": {"HSE06": 10847.151}, "of_which_Kumagai_Oba_correction_eV": 2.01, "nearest_atoms": ["Ta -1.58 0.03 0.00", "S 1.55 -1.86 -1.51", "S 1.55 -1.87 1.52", "S -0.08 0.99 1.60", "S -0.09 1.00 -1.61", "S 3.20 0.90 -1.52", "S 3.20 0.90 1.52", "S -3.21 0.91 1.56", "S -3.21 0.90 -1.56", "S -1.51 -1.87 -1.54", "S -1.51 -1.87 1.54", "W -0.09 2.70 0.00", "W 3.16 -2.74 0.00", "W -3.19 2.72 0.00", "W 3.27 2.65 0.00", "W 4.75 -0.05 0.00", "W -4.76 -0.04 0.00", "W 0.08 -2.84 0.00", "W -3.12 -2.77 0.00"], "next_state_found": {"method": "HSE06", "higher_by_eV": {"HSE06": 0.09}, "net_spin_μB": 2, "structure": "One Ta lies on a 6-fold site of W, with 6 S at 2.38 to 2.46 Å and 1 W at 3.07 Å. A 6-fold site of W is empty, 3.12 Å from the Ta. Its largest moments, in μB, are 0.36 on W, 0.35 on W, 0.30 on W, 0.17 on W and 0.16 on W."}}, {"method": "HSE06", "charge": -4, "stable_for_fermi_levels_eV": null, "net_spin_μB": 1, "structure": "One Ta lies on a 6-fold site of W, with 6 S at 2.38 to 2.46 Å. A 6-fold site of W is empty, 3.14 Å from the Ta. Its largest moments, in μB, are 0.38 on W, 0.15 on W, 0.11 on W and -0.10 on W.", "energy_eV": {"HSE06": 10849.107}, "of_which_Kumagai_Oba_correction_eV": 3.259}, {"method": "HSE06", "charge": -5, "stable_for_fermi_levels_eV": null, "net_spin_μB": 0, "structure": "One Ta lies on a 6-fold site of W, with 6 S at 2.37 to 2.46 Å. A 6-fold site of W is empty, 3.14 Å from the Ta.", "energy_eV": {"HSE06": 10851.507}, "of_which_Kumagai_Oba_correction_eV": 4.686}], "search": {"charges_tried": [-5, -4, -3, -2, -1, 0, 1], "r2SCAN_relaxations_in_the_small_cell": 294, "r2SCAN_relaxations_in_the_main_cell": 32, "HSE06_relaxations": 12}, "host_crystal": {"lattice": "measured (Schutte et al., Journal of Solid State Chemistry, 1987, doi:10.1016/0022-4596(87)90057-0), with the atoms relaxed in r²SCAN", "primitive_cell_Å": ["3.1530 0.0000 0.0000", "-1.5765 2.7306 0.0000", "0.0000 0.0000 12.3230"], "atoms_Å": ["W 0.0000 1.8204 3.0808", "W 1.5765 0.9102 9.2423", "S 0.0000 1.8204 7.6779", "S 1.5765 0.9102 4.6451", "S 1.5765 0.9102 1.5164", "S 0.0000 1.8204 10.8066"], "static_permittivity_in_r2SCAN_xx_yy_zz": [13.4, 13.4, 5.8], "supercells": {"small": {"atoms": 72, "nearest_image_Å": 10.9}, "main": {"atoms": 120, "nearest_image_Å": 12.6, "matrix": [[0, -4, 0], [1, 0, 1], [-5, -3, 0]], "k_point": [0.23, 0.27, 0.25]}, "large": {"atoms": 240, "nearest_image_Å": 17.6}}}, "notes_on_the_results": {"notes_with_values_in_HSE06_unless_they_name_another_method": ["Ta_W–v_W(-3) has another spin within 0.1 eV, so its spin is undecided.", "Ta_W–v_W(-3) moves, in r²SCAN, by -0.24 eV in the large cell, so its energy isn't converged with the size.", "Ta_W–v_W(-3) fits a point charge poorly, so its correction may be off by 0.2 eV, by a rough estimate.", "Ta_W(0) has a state whose carrier is too diffuse for this cell (34% of it is on the far half of the atoms), which isn't counted. As the cell gives it, it would be stable by up to 0.06 eV, so a level near that band may be missing.", "v_W(-2) has another spin within 0.1 eV, so its spin is undecided.", "v_W(-3) fits a point charge poorly, so its correction may be off by 0.2 eV, by a rough estimate."]}, "run_times": ["search of many r²SCAN relaxations, four at a time, in the small cell, 12 runs (71 to 72 atoms): 488 to 2,296 s each on 16 vCPUs (AMD EPYC, Intel Xeon).", "r²SCAN relaxation, in the main cell, 33 runs: 48 to 619 s each on 8 vCPUs (AMD EPYC, Intel Xeon).", "HSE06 band edges, in the primitive cell (6 atoms): 13 s on 32 vCPUs (AMD EPYC).", "r²SCAN band edges, in the primitive cell, 2 runs (6 atoms): 6 to 11 s each on 32 vCPUs (AMD EPYC).", "HSE06 relaxation, in the main cell, 13 runs: 6 to 26 s each on one H100.", "r²SCAN relaxation, in the large cell, 5 runs: 4 to 9 s each on one H100."]}